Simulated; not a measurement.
{"formula": "NiSb2O6", "space_group": "P4_2/mnm", "property": "core-level shift in X-ray photoemission", "of": {"line": "Sb 3d", "reference": "antimony, in space group 166"}, "method": {"name": "r²SCAN without a U or spin–orbit coupling, with a core electron taken out of one atom in a supercell of 72 atoms, and the valence electrons relaxed (ΔSCF). Our own script subtracts the reference crystal's result", "program": "VASP 6.6.1, with our DFT code and pydefect 0.10.1 for a charged supercell's images", "known_error": "Our only tests on magnets were ten lines of Fe, Co, Ni, NiO, Co₃Sn₂S₂, CuBi₂O₄ and VN (to which r²SCAN gives moments), of which divalent Cu's lay 1.5 eV below the measured one, and the others from 0.7 below to 0.4 above, while in ionic oxides without moments most lines were about 1 eV too high."}, "notes": ["The hole leaves the supercell charged. The screening part includes a correction of +0.47 eV for its periodic images, with the electrons' permittivity of 4.6 to 4.9 that our DFT code gives in PBEsol+U.", "Counted from the valence band's top, as the known error's measurements of such crystals are too, a shift tells as much of that top as of the atom's charge. Counted from the Fermi level, as most spectra are, the line would lie higher by up to that top's real distance from the conduction band. The top is r²SCAN's, whose error differs between kinds of state, so a small shift between two crystals with unlike tops may be the functional's.", "A positive shift is a higher binding energy than the reference's. The initial-state part is from the level's depth in the ground state, and the screening part is positive where the hole is screened less well than in the reference. Satellites, vibrations and surfaces are left out.", "The level's depth is from the crystal's own cell, and the screening part from two runs of the supercell with the same settings, with the hole and without. There the hole's atom is a species of its own, and the others may have softer PAW files.", "The reference was calculated at its measured structure.", "The remaining notes are on the crystal's structure and ground state.", "In our tests on oxides of divalent Mn or Ni, the gap in r²SCAN with a U was mostly too narrow, by up to 1.8 eV.", "r²SCAN+U can choose the wrong magnetic order, or give one to a crystal that really has none."], "values": {"binding_energy_from_the_valence_band_top_eV": 529.35, "binding_energy_shift_eV": 1.15, "initial_state_part_eV": -0.45, "screening_part_eV": 1.6, "counted_from": "the valence band's top", "reference_counted_from": "the Fermi level"}, "structure": {"cell": {"a": 4.661, "c": 9.256}, "sites": [["Ni", "2a", 0, 0, 0], ["Sb", "4e", 0, 0, 0.3323], ["O", "4f", 0.3097, 0.3097, 0], ["O", "8j", 0.302, 0.302, 0.3284]], "relaxed_in": "r²SCAN+U (U = 2.4 eV on Ni)", "starting_structure": "a calculated one from the Materials Project"}, "ground_state": {"method": "r²SCAN+U", "program": "our DFT code", "energy_above_hull_meV_per_atom": 0, "magnetic_order": "antiferromagnetic"}, "notes_on_the_results": {"notes": ["The spins were started in the crystal's antiferromagnetic order, but without its U. The reference, antimony, is calculated with no moments allowed, so any shift includes what the moments themselves do."]}, "run_times": {"this_property": ["Our DFT code, PBEsol+U DFPT permittivity and Born charges with their ground state (36 atoms, 90 k-points, 360-point k-mesh for the field's response in a reduced basis, spin-polarised): 12 min on 32 vCPUs (AMD EPYC).", "pydefect, image-charge correction: 2 s on 4 vCPUs (AMD EPYC).", "Its runs, timed or not, include those on its reference."]}}